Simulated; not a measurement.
{"formula": "Hf2Co12P7", "space_group": "P-6", "property": "plasma frequency and Fermi velocity", "method": {"name": "r²SCAN", "program": "The DFT code and BoltzTraP2 26.3.1", "known_error": "In our tests on 28 metals, its plasma frequencies missed the measured ones by 13% in the median and were mostly too high, most of all in the magnets Fe and FeSn, at 1.7 and 2.6 times the measured."}, "notes": ["BoltzTraP2 interpolated the bands from 280 irreducible k-points. The sums over the Fermi surface are at 300 K, without spin–orbit coupling. The plasma frequency is Drude's, unscreened. All electrons are taken to have one mean free path λ, which isn't calculated. Correlations that make electrons heavier are left out.", "These are the figures of the magnetic order that is given, and can change much with that order.", "The remaining notes are on the crystal's structure and ground state.", "r²SCAN can give a metal moments that are too large, or that the real one lacks, and can choose the wrong order."], "caution": "Some of these results are doubtful; see the notes after them.", "structure": {"cell": {"a": 8.827, "c": 3.527}, "sites": [["Hf", "1a", 0, 0, 0], ["Hf", "1d", "1/3", "2/3", 0.5], ["Co", "3j", 0.1039, 0.3968, 0], ["Co", "3j", 0.3915, 0.2137, 0], ["Co", "3k", 0.0508, 0.7712, 0.5], ["Co", "3k", 0.5338, 0.099, 0.5], ["P", "1e", "2/3", "1/3", 0], ["P", "3j", 0.0785, 0.6278, 0], ["P", "3k", 0.2576, 0.0421, 0.5]], "relaxed_in": "r²SCAN", "starting_structure": "a calculated one from the Materials Cloud three-dimensional crystals database, as copied in the data set Massive Atomic Diversity"}, "values": {"plasma_frequency_eV": 0.81, "rms_fermi_velocity_1e5_m_per_s": 1.01, "resistivity_times_mean_free_path_1e-16_ohm_m2": 92.4, "lowest_plasma_frequency_eV": 0.78, "highest_plasma_frequency_eV": 0.87, "resistivity_times_mean_free_path_along_best_axis_1e-16_ohm_m2": 64.5, "resistivity_times_mean_free_path_along_worst_axis_1e-16_ohm_m2": 118, "spin_polarisation_of_current_percent": 62}, "ground_state": {"method": "r²SCAN", "program": "dft", "energy_above_hull_meV_per_atom": 0, "magnetic_order": "ferromagnetic"}, "notes_on_the_results": {"notes": ["The plasma frequency is 0.78 eV in the ab plane and 0.87 along c, with a root mean square of 0.81.", "The resistivity times λ is 118 × 10⁻¹⁶ Ω m² in the ab plane and 64.5 along c, with a harmonic mean of 92.4.", "The mean plasma frequency is 0.73 eV for the majority spin and 0.35 eV for the minority spin, which add in squares. In these sums the two spins have 0.19 and 0.09 states per eV and atom, with root-mean-square velocities of 1.10 and 0.77 × 10⁵ m/s. With one relaxation time, the current's spin polarisation is 62%, in favour of the majority spin.", "In this method it has few carriers, whose number rests on a slight overlap of the bands, so these figures are only rough."]}, "run_times": {"this_property": ["r²SCAN single point with band energies, 5 runs (21 atoms, 504 k-points, spin-polarised): from 73 s (bands at 42 k-points) to 2.9 min (bands at 320 k-points) on 16 vCPUs (AMD EPYC), summing to 11 min.", "BoltzTraP2, band interpolation and Boltzmann transport, 3 runs (21 atoms, 17 bands): from 4 s (42 irreducible k-points) to 6 s (280 irreducible k-points) on 4 vCPUs (AMD EPYC), summing to 15 s.", "Together these used 2.8 vCPU-hours."]}}